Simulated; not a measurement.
{"series": "Al0.75Sc0.25N with 9 X on cation sites and 3 cation vacancies, in a cell of 48 formula units, stress-free", "what_changes": "the element X", "about": "These values are gathered from the members' own records, and the series may have further members that aren't given here. A pair of members is compared in the methods that have both. The methods disagree on it if two put it in opposite orders, each by more than any stated margin, and it's otherwise too close to tell if one is within that margin. Signs are counted likewise. A percentage is null where the mean size is within the margin. Agreement between methods doesn't show that they're right.", "quantities": [{"quantity": "the rock salt phase's energy over the wurtzite phase's, in meV per formula unit", "methods_and_checks": ["DFT, from structures that the learned potential PET-MAD proposed. Each semilocal functional has its own relaxations, and any other method is a single point on those of r²SCAN+rVV10. Rock salt's cations are always quasi-random. The nearest checks against measurements follow, for r²SCAN+rVV10. The dopant's share past which rock salt is lower than wurtzite, against where it first appears in films: 33% off on 4 values (mark 25%). This missed our marks. It's 49% against 35 to 40% in AlScN, 37% against 58% in ZnMgO, and 19% against 30% in AlCrN."], "members": [{"member": "Hf", "note": "The wurtzite phase isn't kept in PBEsol and LDA.", "r²SCAN+rVV10": -8.7, "r²SCAN": 32.4, "HSE06": 11.8}, {"member": "Zr", "r²SCAN+rVV10": 11.2, "r²SCAN": 51.5, "PBEsol": -41.1, "LDA": -59.9, "HSE06": 27.9}, {"member": "Ti", "note": "The wurtzite phase isn't kept in PBEsol and LDA.", "r²SCAN+rVV10": -25.6, "r²SCAN": 16.0, "HSE06": -5.2}, {"member": "Si", "r²SCAN+rVV10": 210.1, "r²SCAN": 250.6, "PBEsol": 128.6, "LDA": 108.6, "HSE06": 219.2}, {"member": "Ge", "r²SCAN+rVV10": 195.2, "r²SCAN": 240.0, "PBEsol": 126.3, "LDA": 106.6, "HSE06": 219.5}], "agreement": {"margin": 2.0, "all methods": {"on_each_member's_sign": {"agree": 2, "disagree": 3}, "on_each_pair's_order": {"agree": 9, "disagree": 0, "too_close_to_tell": 1}}, "r²SCAN against r²SCAN+rVV10": {"on_each_member's_sign": {"agree": 3, "disagree": 2}, "on_each_pair's_order": {"agree": 10, "disagree": 0}, "mean_difference": 41.7, "mean_absolute_difference_as_percent_of_the_mean_size": 46.2, "mean_absolute_difference_in_changes_between_members_as_percent_of_their_mean_size": 1.5}, "HSE06 against r²SCAN+rVV10": {"on_each_member's_sign": {"agree": 4, "disagree": 1}, "on_each_pair's_order": {"agree": 9, "disagree": 0, "too_close_to_tell": 1}, "mean_difference": 18.2, "mean_absolute_difference_as_percent_of_the_mean_size": 20.2, "mean_absolute_difference_in_changes_between_members_as_percent_of_their_mean_size": 5.1}, "PBEsol against r²SCAN+rVV10": {"on_each_member's_sign": {"agree": 2, "disagree": 1}, "on_each_pair's_order": {"agree": 3, "disagree": 0}, "mean_difference": -67.6, "mean_absolute_difference_as_percent_of_the_mean_size": 48.7, "mean_absolute_difference_in_changes_between_members_as_percent_of_their_mean_size": 14.7}, "LDA against r²SCAN+rVV10": {"on_each_member's_sign": {"agree": 2, "disagree": 1}, "on_each_pair's_order": {"agree": 2, "disagree": 0, "too_close_to_tell": 1}, "mean_difference": -87.1, "mean_absolute_difference_as_percent_of_the_mean_size": 62.7, "mean_absolute_difference_in_changes_between_members_as_percent_of_their_mean_size": 15.3}}}, {"quantity": "the wurtzite phase's gap, in eV", "methods_and_checks": ["DFT, from structures that the learned potential PET-MAD proposed. Each semilocal functional has its own relaxations, and any other method is a single point on those of r²SCAN+rVV10. The gap counts a defect's level. The nearest checks against measurements follow. The HSE06 gap, against AlScN, AlBN, AlYN and ZnMgO films: 12% off on 13 values (mark 10%); the changes are 39% off; 7 of 8 go the right way. This missed our marks."], "members": [{"member": "Hf", "note": "The wurtzite phase isn't kept in PBEsol and LDA.", "r²SCAN+rVV10": 2.29, "r²SCAN": 2.27, "HSE06": 3.08}, {"member": "Zr", "r²SCAN+rVV10": 2.24, "r²SCAN": 2.31, "PBEsol": 1.71, "LDA": 1.64, "HSE06": 2.97}, {"member": "Ti", "note": "The wurtzite phase isn't kept in PBEsol and LDA.", "r²SCAN+rVV10": 2.03, "r²SCAN": 2.07, "HSE06": 2.84}, {"member": "Si", "r²SCAN+rVV10": 2.9, "r²SCAN": 2.93, "PBEsol": 2.5, "LDA": 2.45, "HSE06": 3.81}, {"member": "Ge", "r²SCAN+rVV10": 2.78, "r²SCAN": 2.77, "PBEsol": 2.28, "LDA": 2.44, "HSE06": 3.62}], "agreement": {"margin": 0.03, "all methods": {"on_each_member's_sign": {"agree": 5, "disagree": 0}, "on_each_pair's_order": {"agree": 8, "disagree": 1, "too_close_to_tell": 1}}, "r²SCAN against r²SCAN+rVV10": {"on_each_member's_sign": {"agree": 5, "disagree": 0}, "on_each_pair's_order": {"agree": 9, "disagree": 1}, "mean_difference": 0.022, "mean_absolute_difference_as_percent_of_the_mean_size": 1.4, "mean_absolute_difference_in_changes_between_members_as_percent_of_their_mean_size": 10.1}, "HSE06 against r²SCAN+rVV10": {"on_each_member's_sign": {"agree": 5, "disagree": 0}, "on_each_pair's_order": {"agree": 10, "disagree": 0}, "mean_difference": 0.816, "mean_absolute_difference_as_percent_of_the_mean_size": 33.3, "mean_absolute_difference_in_changes_between_members_as_percent_of_their_mean_size": 18.0}, "PBEsol against r²SCAN+rVV10": {"on_each_member's_sign": {"agree": 3, "disagree": 0}, "on_each_pair's_order": {"agree": 3, "disagree": 0}, "mean_difference": -0.477, "mean_absolute_difference_as_percent_of_the_mean_size": 18.1, "mean_absolute_difference_in_changes_between_members_as_percent_of_their_mean_size": 19.7}, "LDA against r²SCAN+rVV10": {"on_each_member's_sign": {"agree": 3, "disagree": 0}, "on_each_pair's_order": {"agree": 2, "disagree": 0, "too_close_to_tell": 1}, "mean_difference": -0.463, "mean_absolute_difference_as_percent_of_the_mean_size": 17.6, "mean_absolute_difference_in_changes_between_members_as_percent_of_their_mean_size": 39.4}}}]}